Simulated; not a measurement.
{"formula": "Y4RuIr2", "space_group": "R-3m", "property": "relaxed structure and formation energy", "method": {"name": "r²SCAN", "program": "our DFT code", "known_error": "On alloys and other crystals with few anions or none in our tests, it missed measured formation enthalpies by 0.05 eV per atom and volumes by 1.5% on average. Its competing phases and elements may have used any of our builds. Put on one zero, their energies agreed within 0.13 meV per atom in nine of ten, but about one magnetic run in fifty ended in another state."}, "notes": ["A learned potential took the relaxation's first steps, and DFT finished it. No distortion of lower symmetry was looked for, except any that an order of spins or orbitals brings, so the crystal may be unstable against one.", "The values with spin–orbit coupling rest on a further run, with no atom moved. All the others leave it out. In our tests on six compounds, our DFT code and VASP differed by 0.01 eV per atom on average in the coupling's effect on the formation energy.", "The hull is built from a list of measured and predicted phases of these elements, in the same method. Most of those were relaxed by a learned potential and then loosely by DFT, which in a few left the potential's cell as it was.", "In our tests the cohesive energies of 22 transition metals missed by 0.4 eV per atom on average, and a compound carries its elements' errors in proportion.", "The states at the Fermi level are averaged over about 0.1 eV.", "A label such as Y1 counts that element's sites, in the structure's order.", "The formation energy is relative to hcp Y (ferromagnetic in r²SCAN, unlike the real metal; the moments lower that metal by about 40 meV per Y atom), hcp Ru and fcc Ir.", "Our list of phases has no other structure of this formula, so none was compared."], "values": {"formation_energy_eV_per_atom": -0.691, "energy_above_hull_meV_per_atom": 19, "cohesive_energy_eV_per_atom": 5.98, "band_gap_eV": 0.0, "states_at_fermi_level_per_eV_per_atom": 0.46, "unenhanced_sommerfeld_coefficient_mJ_per_K2_per_mol_of_atoms": 1.08, "density_g_per_cm3": 8.95, "volume_Å3_per_atom": 22.3, "magnetic_order": "none", "formation_energy_with_spin_orbit_eV_per_atom": -0.679, "band_gap_with_spin_orbit_eV": 0.0, "states_at_fermi_level_with_spin_orbit_per_eV_per_atom": 0.46, "dimensions_of_bonding": 3, "is_polar": false, "nearest_neighbours_Å": {"Y–Ir": 2.93, "Y–Ru": 2.93}, "neighbours": {"Y1": "1 Ru at 2.93 Å, 4 Ir at 2.94 Å and 6 Y (3 at 3.38 and 3 at 3.39 Å)", "Y2": "4 Ir (3 at 2.93 and 1 at 2.94 Å), 3 Ru at 2.95 Å and 6 Y (3 at 3.38 and 3 at 3.41 Å)", "Ru": "8 Y (2 at 2.93 and 6 at 2.95 Å) and 6 Ir at 3.39 Å", "Ir": "8 Y (3 at 2.93 and 5 at 2.94 Å) and 3 Ru at 3.39 Å"}, "lowest_mixture_of_other_formulas": [{"formula": "Y5Ir3", "space_group": "P4/ncc", "share_of_atoms": 0.762, "formation_energy_eV_per_atom": -0.832, "structure_is_from": "the Materials Project"}, {"formula": "YRu2", "space_group": "P6_3/mmc", "share_of_atoms": 0.179, "formation_energy_eV_per_atom": -0.314, "structure_is_from": "the Materials Project"}, {"formula": "Y3Ru2", "space_group": "I4/mmm", "share_of_atoms": 0.059, "formation_energy_eV_per_atom": -0.331, "structure_is_by_analogy": true}], "energy_above_that_mixture_meV_per_atom": 19}, "structure": {"cell": {"a": 4.803, "c": 23.44}, "sites": [["Y", "6c", 0, 0, 0.125], ["Y", "6c", 0, 0, 0.3758], ["Ru", "3a", 0, 0, 0], ["Ir", "6c", 0, 0, 0.2504]], "relaxed_in": "r²SCAN", "before_relaxation": {"source": "a calculated one from the Alexandria database", "space_group": "R-3m", "cell": {"a": 4.839, "c": 23.522}, "sites": [["Y", "6c", 0, 0, 0.125], ["Y", "6c", 0, 0, 0.3756], ["Ru", "3a", 0, 0, 0], ["Ir", "6c", 0, 0, 0.2502]]}}, "notes_on_the_results": {"notes": ["No lower state came from starting with parallel spins."]}, "run_times": {"relaxation_and_ground_state": ["The learned potential PET-MAD, first guess at the structure, which DFT may not use (7 atoms): 11 s on 4 vCPUs (AMD EPYC).", "Our DFT code, r²SCAN single point, 5 runs (7 atoms): from 8 s (64 k-points, spin-polarised) to 18 s (700 k-points) on 4 vCPUs, summing to 59 s.", "Our DFT code, r²SCAN relaxation (7 atoms, 256 k-points, 5 steps): 14 s on 4 vCPUs (AMD EPYC).", "Our DFT code, r²SCAN single point with band energies (7 atoms, 256 k-points, bands at 154 k-points): 15 s on 4 vCPUs (AMD EPYC).", "Our DFT code, r²SCAN single point with density of states (7 atoms, 108 k-points, 864-point k-mesh for the density of states): 14 s on 4 vCPUs (AMD EPYC).", "Our DFT code, r²SCAN+SOC single point with density of states (7 atoms, 108 k-points, 864-point k-mesh for the density of states): 15 s on 16 vCPUs (AMD EPYC).", "Together these used 12 vCPU-minutes."]}}